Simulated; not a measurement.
{"formula": "Ti5Se4", "space_group": "I4/m", "property": "phonon spectrum", "method": {"name": "harmonic phonons by finite displacements in r²SCAN", "program": "The DFT code for the forces and phonopy 4.13 for the interpolation, with our own scripts for the force constants and sums", "known_error": "In our tests on crystals that r²SCAN makes magnetic metals, the highest optical frequency at Γ, without any longitudinal shift, was typically 4% from the measured one and at worst 19% (12 crystals), but it gave a stable ferromagnet (hcp Co) a large imaginary mode in two programs."}, "notes": ["The force constants are from frozen waves at 8 distinct wavevectors, on a superlattice that is at least 7 Å across.", "Its magnetic state has less symmetry than its space group, as has any distortion that comes with it, which can split modes, and where it makes two kinds of one named point, the softer is listed.", "The electrons are smeared by 0.15 eV, which weakens any anomaly that comes from the Fermi surface.", "On a superlattice under 10 Å across the displacements may be off by 5% or more, since it has few of the long waves on which they rest.", "The sums over the modes are given whether or not the crystal survives to each temperature, and leave out anharmonicity, thermal expansion, the electrons' part and the spins' part.", "The k-points can move a metal's low modes far: in our tests a denser mesh raised one by half in one metal, and made a large imaginary one real in another.", "The spectrum is that of this magnetic state, and weak moments that the real metal lacks could hide an instability.", "An instability that the Fermi surface causes between the calculated wavevectors could be missed, as could a weak one to a uniform strain.", "The Debye temperature is that of a Debye spectrum with the same mean frequency, and can lie far from the usual one, which rests on the sound waves.", "The dispersion's lines are in the reciprocal axes of the conventional cell, and run from Γ up to the wave that doubles the primitive cell. A point with * is interpolated, which is least sure for the lowest branches, and can make a real mode imaginary. On a superlattice under 10 Å across, a low mode with * can be off by half or more, as one was in our test of HfVGe. The moments make some equivalent directions unlike. Each line is only one of those, and its indices don't say which.", "Wavevectors q are in the reciprocal axes of the conventional cell."], "caution": "The crystal's structure or ground state is in some doubt; see the notes after the results.", "values": {"has_imaginary_modes": false, "highest_frequency_cm-1": 311, "optical_frequencies_at_gamma_cm-1": [99, 111, 126, 129, 153, 157, 158, 164, 174, 184, 191, 217, 226, 237, 241, 247, 248, 260, 272, 272, 282, 284, 302, 311], "frequencies_at_zone_boundary_cm-1": {"q = (1/2, 1/2, 0)": [39, 56, 77, 96, 111, 130, 135, 143, 145, 157, 164, 176, 185, 193, 214, 223, 239, 243, 243, 250, 257, 272, 278, 278, 285, 302, 308], "q = (0, 0, 1)": [71, 82, 103, 104, 111, 114, 116, 137, 150, 156, 158, 171, 186, 197, 208, 222, 241, 243, 247, 256, 258, 265, 271, 283, 286, 298, 306], "q = (1/2, 0, 1/2)": [89, 106, 115, 129, 131, 133, 147, 149, 153, 159, 167, 176, 184, 213, 216, 217, 226, 232, 243, 243, 244, 261, 265, 276, 284, 295, 300]}, "dispersion_cm-1": {"(ζ, 0, 0)": {"ζ = 0": [0, 0, 0, 99, 111, 126, 129, 153, 157, 157, 164, 174, 184, 191, 217, 226, 237, 241, 247, 248, 260, 272, 272, 282, 284, 302, 311], "ζ = 1/2*": [50, 53, 72, 94, 117, 122, 122, 141, 156, 158, 165, 172, 185, 191, 215, 229, 236, 241, 246, 252, 258, 269, 277, 278, 285, 301, 309], "ζ = 1": [71, 82, 103, 104, 111, 114, 116, 137, 150, 156, 158, 171, 186, 197, 208, 222, 241, 243, 247, 256, 258, 265, 271, 283, 286, 298, 306]}, "(ζ, ζ, 0)": {"ζ = 0": [0, 0, 0, 99, 111, 126, 129, 153, 157, 157, 164, 174, 184, 191, 217, 226, 237, 241, 247, 248, 260, 272, 272, 282, 284, 302, 311], "ζ = 1/4*": [23, 37, 58, 98, 117, 120, 129, 145, 157, 158, 168, 176, 184, 186, 220, 223, 238, 241, 245, 249, 258, 272, 276, 280, 284, 302, 309], "ζ = 1/2": [39, 56, 77, 96, 111, 130, 135, 143, 145, 157, 164, 176, 185, 193, 214, 223, 239, 243, 243, 250, 257, 272, 278, 278, 285, 302, 308]}, "(0, 0, ζ)": {"ζ = 0": [0, 0, 0, 99, 111, 126, 129, 153, 157, 157, 164, 174, 184, 191, 217, 226, 237, 241, 247, 248, 260, 272, 272, 282, 284, 302, 311], "ζ = 1/2*": [88, 111, 113, 127, 131, 139, 142, 146, 153, 156, 163, 181, 193, 204, 215, 219, 226, 228, 240, 242, 248, 261, 265, 276, 286, 295, 301], "ζ = 1": [71, 82, 103, 104, 111, 114, 116, 137, 150, 156, 158, 171, 186, 197, 208, 222, 241, 243, 247, 256, 258, 265, 271, 283, 286, 298, 306]}}, "density_of_states": {"bin_width_cm-1": 20, "percent_of_modes": [0, 0, 1, 2, 5, 7, 11, 8, 10, 6, 6, 12, 9, 11, 7, 4]}, "mean_frequency_cm-1": 196, "mean_frequency_by_element_cm-1": {"Ti": 220, "Se": 165}, "debye_temperature_of_the_mean_frequency_K": 375, "widest_gap_cm-1": 8, "branch_groups": [{"branches": 25, "range_cm-1": [0, 286], "kinetic_energy_percent": {"Ti": 53, "Se": 47}}, {"branches": 2, "range_cm-1": [294, 311], "kinetic_energy_percent": {"Ti": 87, "Se": 13}}], "zero_point_energy_meV_per_atom": 36.4, "vibrational_free_energy_meV_per_atom": {"50 K": 36, "100 K": 34, "200 K": 18, "298 K": -7, "600 K": -128, "1000 K": -346}, "vibrational_entropy_J_per_K_mol_atoms": {"50 K": 1.9, "100 K": 8.2, "200 K": 20.5, "298 K": 29.3, "600 K": 46.0, "1000 K": 58.5}, "isochoric_heat_capacity_J_per_K_mol_atoms": {"50 K": 4.8, "100 K": 13.6, "200 K": 20.9, "298 K": 23.0, "600 K": 24.4, "1000 K": 24.8}, "isochoric_specific_heat_at_298_K_J_per_g_K": 0.373, "mean_on_site_force_constant_N_per_m": {"Ti": 148, "Se": 144}, "rms_displacement_along_one_axis_at_298_K_Å": {"Ti": 0.079, "Se": 0.078}, "rms_displacement_along_one_axis_at_0_K_Å": {"Ti": 0.043, "Se": 0.039}, "rms_displacement_by_axis_at_298_K_Å": {"Ti": {"c": 0.081, "perpendicular to c": 0.077}, "Se": {"c": 0.075, "perpendicular to c": 0.079}}}, "structure": {"cell": {"a": 9.728, "c": 3.509}, "sites": [["Ti", "2a", 0, 0, 0], ["Ti", "8h", 0.3064, 0.3759, 0], ["Se", "8h", 0.0605, 0.2703, 0]], "relaxed_in": "r²SCAN", "starting_structure": "a calculated one from the Materials Project"}, "ground_state": {"method": "r²SCAN", "program": "dft", "energy_above_hull_meV_per_atom": 0, "magnetic_order": "antiferromagnetic", "kind_of_order_is_decided_in_this_method": false}, "notes_on_the_results": {"notes": ["The zone's boundary is listed only where a wave doubles the cell. The softest mode there has 55% of its kinetic energy on Se and 45% on Ti, and moves the atoms mostly perpendicular to c.", "The forces are those of its calculated antiferromagnetic order at 0 K.", "The remaining notes are on the crystal's structure and ground state.", "The magnetic order is undecided, since the lowest states are too close to rank with confidence. Only some starts reach its moments, and DFT often gives such a metal moments that the real one lacks, so this one's may not be real.", "In its magnetic order, a distortion strains the crystal by up to 1.3% and shifts atoms by up to 0.05 Å, which is averaged out in the structure that is given."]}, "run_times": {"this_property": ["r²SCAN single point, 136 runs (spin-polarised): from 67 s (18 atoms, 216 k-points) to 41 min (36 atoms, 108 k-points) on 16 vCPUs, summing to 20 h.", "phonopy, phonon spectrum and thermal properties from given force constants (9 atoms): 2 s on 4 vCPUs (AMD EPYC).", "phonopy, phonon density of states from given force constants (9 atoms): 2 s on 4 vCPUs (AMD EPYC).", "phonopy, phonon dispersion from given force constants (9 atoms): 1 s on 4 vCPUs (AMD EPYC).", "Together these used 320 vCPU-hours."]}}